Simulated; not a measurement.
{"formula": "Sc3Co2Ga", "space_group": "P4/mmm", "property": "magnetic moments under pressure", "method": {"name": "r²SCAN, from cells of slightly less and more volume with the shape and atoms relaxed, at 0 K", "program": "dft", "known_error": "In our tests of r²SCAN on three strongly magnetic metals, the net moment's fall with pressure was within 12% of the measured one in two of them, but three times too small in YFe₂, and in 29 crystals whose d ln m/d ln V was 1 or more, another meta-GGA found no magnetic order in half, and typically differed by a factor of two in the rest."}, "notes": ["The remaining notes are on the crystal's structure and ground state.", "r²SCAN can give a metal moments that are too large, or that the real one lacks, and can choose the wrong order."], "structure": {"cell": {"a": 3.215, "c": 9.69}, "sites": [["Sc", "1a", 0, 0, 0], ["Sc", "2g", 0, 0, 0.3164], ["Co", "2h", 0.5, 0.5, 0.1659], ["Ga", "1d", 0.5, 0.5, 0.5]], "relaxed_in": "r²SCAN", "starting_structure": "a calculated one from the Alexandria database"}, "values": {"log_moment_slope_with_log_volume": 1.34, "hydrostatic_bulk_modulus_GPa": 95.4}, "ground_state": {"method": "r²SCAN", "program": "dft", "energy_above_hull_meV_per_atom": 0, "magnetic_order": "antiferromagnetic"}, "notes_on_the_results": {"notes": ["With 2% less and more volume (steps of 0.02 in ln V), and the shape and atoms relaxed, in the same magnetic order, the pressure changes by +1.99 and −1.83 GPa, which is a bulk modulus of 95.4 GPa. Each 1% of volume changes a by 0.33% and c by 0.35%.", "The integral of the spin density's size, which is 0.75 μB per atom, changes by −2.71% when squeezed and by +2.63% when stretched, so d ln m/d ln V is 1.34."]}, "run_times": {"this_property": ["r²SCAN relaxation in a fixed cell, 5 runs (12 atoms, 484 k-points, spin-polarised): from 11 s (1 step) to 24 s (4 steps) on 16 vCPUs (AMD EPYC), summing to 92 s."]}}